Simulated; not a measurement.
{"formula": "Pb2MgNpO6", "space_group": "C2/m", "property": "altermagnetism and spin splitting", "method": {"name": "r²SCAN+U (U = 1 eV on Np)", "program": "dft", "known_error": "Its classing of a given order agreed with a second analysis for all 137 antiferromagnets in our tests, so it is as sure as the calculated order and structure."}, "notes": ["These values belong to the calculated collinear order, which may well not be the real one, and another order would have others.", "The values leave out spin–orbit coupling.", "The remaining notes are on the crystal's structure and ground state.", "The moments on neptunium are the spins alone, without the orbital moment, which opposes the spin and is usually as large or larger. The real moments on neptunium, and their order, may be quite different, or they may vanish.", "With spin–orbit coupling a gap in r²SCAN+U is usually too narrow, so it needn't be nearer the real one than the gap without.", "r²SCAN+U can choose the wrong magnetic order, or give one to a crystal that really has none."], "caution": "The crystal's structure or ground state is in some doubt; see the notes after the results.", "values": {"is_altermagnet": false, "largest_spin_moment_within_a_sphere_μB": 0.99}, "structure": {"cell": {"a": 9.936, "b": 5.836, "c": 5.952, "beta": 125.9}, "sites": [["Pb", "4i", 0.253, 0, 0.7858], ["Mg", "2a", 0, 0, 0], ["Np", "2d", 0, 0.5, 0.5], ["O", "4i", 0.2594, 0, 0.3292], ["O", "8j", 0.0488, 0.2493, 0.7988]], "relaxed_in": "r²SCAN+U (U = 1 eV on Np)", "starting_structure": "a calculated one from the Alexandria database"}, "ground_state": {"method": "r²SCAN+U", "program": "dft", "energy_above_hull_meV_per_atom": 23, "magnetic_order": "antiferromagnetic", "kind_of_order_is_decided_in_this_method": false}, "notes_on_the_results": {"notes": ["In the calculated order, spins are opposed in all of the Np–Np pairs at 5.76 Å and in 2/3 at 5.83 Å. The real crystal's pattern can be another.", "It isn't an altermagnet, since a translation takes one spin's atoms to the other's, which makes the two spins' bands the same at every k-point. None of the orders that were searched is one.", "The remaining notes are on the crystal's structure and ground state.", "The crystal's relaxation began in space group P2_1/c with 20 atoms in the primitive cell, and ended within 0.03 Å of the higher symmetry of space group C2/m.", "The magnetic order is undecided, since the lowest states are too close to rank with confidence."]}}